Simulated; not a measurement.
{"series": "recombinative desorption, as the reaction changes (crystal: Si; face: (001)-2×1; cover of the other sites: H; site: two neighbouring top atoms that aren't dimerised, of which only the first reacts; strain: strained by +1.5% in its plane)", "what_changes": "the reaction", "about": "These values are gathered from the members' own records, and the series may have further members that aren't given here. A pair of members is compared in the methods that have both. The methods disagree on it if two put it in opposite orders, each by more than any stated margin, and it's otherwise too close to tell if one is within that margin. Signs are counted likewise. A percentage is null where the mean size is within the margin. Agreement between methods doesn't show that they're right.", "quantities": [{"quantity": "the barrier from the lowest earlier minimum on the surface to the saddle, in eV", "methods_and_checks": ["Plane-wave PAW DFT on slabs in the DFT code, with no zero-point terms. A learned potential proposed the structures, r²SCAN+rVV10 converged them, and any other method is a single point on those. This sort of step missed our check against measurements. Against 6 measured barriers to the desorption of H₂ from Si, Ge and diamond, and of HCl and HBr from Ge, with zero-point terms added and the lowest of our mechanisms for each, r²SCAN+rVV10 was off by 0.33 eV on average (15% of their mean size), and too high in 4. On the same structures the error was 0.34 eV (15%) in HSE06-D3(BJ), 0.43 eV (19%) in rev-vdW-DF2, 0.49 eV (21%) in RPBE. Of 8 differences over 0.3 eV between those cases, r²SCAN+rVV10 had the right sign in 8, and was off by 0.63 eV (39%) on average. Most of the references rest on desorption peaks with an assumed prefactor, and are uncertain by about 15%. The largest misses, on diamond, are each for one mechanism. RPBE has no dispersion term, so can put a state that dispersion binds, as it does a large adsorbed molecule, far too high. The methods' agreement is therefore also counted without it. A value “on a cluster” is a hybrid's on the slab, corrected to the named method on a cluster that is cut from it, and so isn't independent of that hybrid's."], "members": [{"member": "Cl* + H* → HCl(g), with both atoms from the first of two neighbouring top atoms that aren't dimerised (SiH–Cl and SiH–H)", "r²SCAN+rVV10": 2.72, "CCSD(T) on a cluster": 2.99, "HSE06-D3(BJ)": 2.72, "rev-vdW-DF2": 2.46, "RPBE": 2.36, "ωB97M-V": 2.98}, {"member": "H* + H* → H₂(g), with both atoms from the first of two neighbouring top atoms that aren't dimerised (SiH–H and SiH–H)", "note": "Its own record lists a doubt.", "r²SCAN+rVV10": 1.97, "CCSD(T) on a cluster": 2.12, "HSE06-D3(BJ)": 1.99, "rev-vdW-DF2": 1.86, "RPBE": 1.9, "ωB97M-V": 2.05}], "agreement": {"margin": 0.03, "all methods but CCSD(T) on a cluster and RPBE": {"on_each_member's_sign": {"agree": 2, "disagree": 0}, "on_each_pair's_order": {"agree": 1, "disagree": 0}}, "all methods": {"on_each_member's_sign": {"agree": 2, "disagree": 0}, "on_each_pair's_order": {"agree": 1, "disagree": 0}}, "HSE06-D3(BJ) against r²SCAN+rVV10": {"on_each_member's_sign": {"agree": 2, "disagree": 0}, "on_each_pair's_order": {"agree": 1, "disagree": 0}, "mean_difference": 0.01, "mean_absolute_difference_as_percent_of_the_mean_size": 0.4, "mean_absolute_difference_in_changes_between_members_as_percent_of_their_mean_size": 2.7}, "rev-vdW-DF2 against r²SCAN+rVV10": {"on_each_member's_sign": {"agree": 2, "disagree": 0}, "on_each_pair's_order": {"agree": 1, "disagree": 0}, "mean_difference": -0.185, "mean_absolute_difference_as_percent_of_the_mean_size": 7.9, "mean_absolute_difference_in_changes_between_members_as_percent_of_their_mean_size": 20.0}, "ωB97M-V against r²SCAN+rVV10": {"on_each_member's_sign": {"agree": 2, "disagree": 0}, "on_each_pair's_order": {"agree": 1, "disagree": 0}, "mean_difference": 0.17, "mean_absolute_difference_as_percent_of_the_mean_size": 7.2, "mean_absolute_difference_in_changes_between_members_as_percent_of_their_mean_size": 24.0}, "CCSD(T) on a cluster against r²SCAN+rVV10": {"on_each_member's_sign": {"agree": 2, "disagree": 0}, "on_each_pair's_order": {"agree": 1, "disagree": 0}, "mean_difference": 0.21, "mean_absolute_difference_as_percent_of_the_mean_size": 9.0, "mean_absolute_difference_in_changes_between_members_as_percent_of_their_mean_size": 16.0}, "RPBE against r²SCAN+rVV10": {"on_each_member's_sign": {"agree": 2, "disagree": 0}, "on_each_pair's_order": {"agree": 1, "disagree": 0}, "mean_difference": -0.215, "mean_absolute_difference_as_percent_of_the_mean_size": 9.2, "mean_absolute_difference_in_changes_between_members_as_percent_of_their_mean_size": 38.7}}}, {"quantity": "the largest rise on the whole way from the reactants to the products, any desorption included, in eV", "methods_and_checks": ["Plane-wave PAW DFT on slabs in the DFT code, with no zero-point terms. A learned potential proposed the structures, r²SCAN+rVV10 converged them, and any other method is a single point on those. This sort of step missed our check against measurements. Against 6 measured barriers to the desorption of H₂ from Si, Ge and diamond, and of HCl and HBr from Ge, with zero-point terms added and the lowest of our mechanisms for each, r²SCAN+rVV10 was off by 0.33 eV on average (15% of their mean size), and too high in 4. On the same structures the error was 0.34 eV (15%) in HSE06-D3(BJ), 0.43 eV (19%) in rev-vdW-DF2, 0.49 eV (21%) in RPBE. Of 8 differences over 0.3 eV between those cases, r²SCAN+rVV10 had the right sign in 8, and was off by 0.63 eV (39%) on average. Most of the references rest on desorption peaks with an assumed prefactor, and are uncertain by about 15%. The largest misses, on diamond, are each for one mechanism. RPBE has no dispersion term, so can put a state that dispersion binds, as it does a large adsorbed molecule, far too high. The methods' agreement is therefore also counted without it. A value “on a cluster” is a hybrid's on the slab, corrected to the named method on a cluster that is cut from it, and so isn't independent of that hybrid's."], "members": [{"member": "Cl* + H* → HCl(g), with both atoms from the first of two neighbouring top atoms that aren't dimerised (SiH–Cl and SiH–H)", "r²SCAN+rVV10": 2.72, "CCSD(T) on a cluster": 2.99, "HSE06-D3(BJ)": 2.72, "rev-vdW-DF2": 2.46, "RPBE": 2.36, "ωB97M-V": 2.98}, {"member": "H* + H* → H₂(g), with both atoms from the first of two neighbouring top atoms that aren't dimerised (SiH–H and SiH–H)", "note": "Its own record lists a doubt.", "r²SCAN+rVV10": 1.97, "CCSD(T) on a cluster": 2.12, "HSE06-D3(BJ)": 1.99, "rev-vdW-DF2": 1.86, "RPBE": 1.9, "ωB97M-V": 2.05}], "agreement": {"margin": 0.03, "all methods but CCSD(T) on a cluster and RPBE": {"on_each_member's_sign": {"agree": 2, "disagree": 0}, "on_each_pair's_order": {"agree": 1, "disagree": 0}}, "all methods": {"on_each_member's_sign": {"agree": 2, "disagree": 0}, "on_each_pair's_order": {"agree": 1, "disagree": 0}}, "HSE06-D3(BJ) against r²SCAN+rVV10": {"on_each_member's_sign": {"agree": 2, "disagree": 0}, "on_each_pair's_order": {"agree": 1, "disagree": 0}, "mean_difference": 0.01, "mean_absolute_difference_as_percent_of_the_mean_size": 0.4, "mean_absolute_difference_in_changes_between_members_as_percent_of_their_mean_size": 2.7}, "rev-vdW-DF2 against r²SCAN+rVV10": {"on_each_member's_sign": {"agree": 2, "disagree": 0}, "on_each_pair's_order": {"agree": 1, "disagree": 0}, "mean_difference": -0.185, "mean_absolute_difference_as_percent_of_the_mean_size": 7.9, "mean_absolute_difference_in_changes_between_members_as_percent_of_their_mean_size": 20.0}, "ωB97M-V against r²SCAN+rVV10": {"on_each_member's_sign": {"agree": 2, "disagree": 0}, "on_each_pair's_order": {"agree": 1, "disagree": 0}, "mean_difference": 0.17, "mean_absolute_difference_as_percent_of_the_mean_size": 7.2, "mean_absolute_difference_in_changes_between_members_as_percent_of_their_mean_size": 24.0}, "CCSD(T) on a cluster against r²SCAN+rVV10": {"on_each_member's_sign": {"agree": 2, "disagree": 0}, "on_each_pair's_order": {"agree": 1, "disagree": 0}, "mean_difference": 0.21, "mean_absolute_difference_as_percent_of_the_mean_size": 9.0, "mean_absolute_difference_in_changes_between_members_as_percent_of_their_mean_size": 16.0}, "RPBE against r²SCAN+rVV10": {"on_each_member's_sign": {"agree": 2, "disagree": 0}, "on_each_pair's_order": {"agree": 1, "disagree": 0}, "mean_difference": -0.215, "mean_absolute_difference_as_percent_of_the_mean_size": 9.2, "mean_absolute_difference_in_changes_between_members_as_percent_of_their_mean_size": 38.7}}}, {"quantity": "the reaction energy, in eV", "methods_and_checks": ["Plane-wave PAW DFT on slabs in the DFT code, with no zero-point terms. A learned potential proposed the structures, r²SCAN+rVV10 converged them, and any other method is a single point on those. This sort of step missed our check against measurements. Against 6 measured barriers to the desorption of H₂ from Si, Ge and diamond, and of HCl and HBr from Ge, with zero-point terms added and the lowest of our mechanisms for each, r²SCAN+rVV10 was off by 0.33 eV on average (15% of their mean size), and too high in 4. On the same structures the error was 0.34 eV (15%) in HSE06-D3(BJ), 0.43 eV (19%) in rev-vdW-DF2, 0.49 eV (21%) in RPBE. Of 8 differences over 0.3 eV between those cases, r²SCAN+rVV10 had the right sign in 8, and was off by 0.63 eV (39%) on average. Most of the references rest on desorption peaks with an assumed prefactor, and are uncertain by about 15%. The largest misses, on diamond, are each for one mechanism. RPBE has no dispersion term, so can put a state that dispersion binds, as it does a large adsorbed molecule, far too high. The methods' agreement is therefore also counted without it. A value “on a cluster” is a hybrid's on the slab, corrected to the named method on a cluster that is cut from it, and so isn't independent of that hybrid's."], "members": [{"member": "Cl* + H* → HCl(g), with both atoms from the first of two neighbouring top atoms that aren't dimerised (SiH–Cl and SiH–H)", "r²SCAN+rVV10": 2.53, "CCSD(T) on a cluster": 2.62, "HSE06-D3(BJ)": 2.5, "rev-vdW-DF2": 2.29, "RPBE": 1.91, "ωB97M-V": 2.63}, {"member": "H* + H* → H₂(g), with both atoms from the first of two neighbouring top atoms that aren't dimerised (SiH–H and SiH–H)", "note": "Its own record lists a doubt.", "r²SCAN+rVV10": 1.79, "CCSD(T) on a cluster": 1.95, "HSE06-D3(BJ)": 1.79, "rev-vdW-DF2": 1.56, "RPBE": 1.39, "ωB97M-V": 1.94}], "agreement": {"margin": 0.03, "all methods but CCSD(T) on a cluster and RPBE": {"on_each_member's_sign": {"agree": 2, "disagree": 0}, "on_each_pair's_order": {"agree": 1, "disagree": 0}}, "all methods": {"on_each_member's_sign": {"agree": 2, "disagree": 0}, "on_each_pair's_order": {"agree": 1, "disagree": 0}}, "HSE06-D3(BJ) against r²SCAN+rVV10": {"on_each_member's_sign": {"agree": 2, "disagree": 0}, "on_each_pair's_order": {"agree": 1, "disagree": 0}, "mean_difference": -0.015, "mean_absolute_difference_as_percent_of_the_mean_size": 0.7, "mean_absolute_difference_in_changes_between_members_as_percent_of_their_mean_size": 4.1}, "rev-vdW-DF2 against r²SCAN+rVV10": {"on_each_member's_sign": {"agree": 2, "disagree": 0}, "on_each_pair's_order": {"agree": 1, "disagree": 0}, "mean_difference": -0.235, "mean_absolute_difference_as_percent_of_the_mean_size": 10.9, "mean_absolute_difference_in_changes_between_members_as_percent_of_their_mean_size": 1.4}, "ωB97M-V against r²SCAN+rVV10": {"on_each_member's_sign": {"agree": 2, "disagree": 0}, "on_each_pair's_order": {"agree": 1, "disagree": 0}, "mean_difference": 0.125, "mean_absolute_difference_as_percent_of_the_mean_size": 5.8, "mean_absolute_difference_in_changes_between_members_as_percent_of_their_mean_size": 6.8}, "CCSD(T) on a cluster against r²SCAN+rVV10": {"on_each_member's_sign": {"agree": 2, "disagree": 0}, "on_each_pair's_order": {"agree": 1, "disagree": 0}, "mean_difference": 0.125, "mean_absolute_difference_as_percent_of_the_mean_size": 5.8, "mean_absolute_difference_in_changes_between_members_as_percent_of_their_mean_size": 9.5}, "RPBE against r²SCAN+rVV10": {"on_each_member's_sign": {"agree": 2, "disagree": 0}, "on_each_pair's_order": {"agree": 1, "disagree": 0}, "mean_difference": -0.51, "mean_absolute_difference_as_percent_of_the_mean_size": 23.6, "mean_absolute_difference_in_changes_between_members_as_percent_of_their_mean_size": 29.7}}}]}